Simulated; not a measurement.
{"formula": "ZnCO3", "space_group": "R-3c", "property": "elastic stiffness", "method": {"name": "r²SCAN, from the stresses under strains of about 1% with the atoms relaxed, at 0 K", "program": "dft", "known_error": "In our tests of r²SCAN on semiconductors and insulators without moments, the bulk modulus was typically 6% from the measured one (167 crystals), and the shear modulus 4%, mostly too high (57)."}, "notes": ["The constants are the independent ones, in Voigt's notation, with x along a and y in the plane of a and b.", "The first three moduli are a polycrystal's, as Hill's means of Reuss's and Voigt's bounds, and they give the sound speeds and the Debye temperature. The hydrostatic bulk modulus is a single crystal's, in the limit of zero pressure. The minimum conductivity is Cahill's estimate of what vibrations alone would carry in the same solid fully disordered, at high temperature, and isn't the crystal's.", "An elastically stable crystal can still have unstable vibrations.", "The remaining notes are on the crystal's structure and ground state.", "The gap in r²SCAN is typically 20 to 30% too narrow, by our tests."], "values": {"bulk_modulus_GPa": 136, "shear_modulus_GPa": 58.0, "young_modulus_GPa": 152, "poisson_ratio": 0.31, "elastically_stable": true, "elastic_constants_GPa": {"C11": 267, "C12": 119, "C13": 83.6, "C33": 165, "C44": 45.1, "C14": 8.4}, "density_g_per_cm3": 4.46, "hydrostatic_bulk_modulus_GPa": 130, "bulk_modulus_bounds_GPa": [130, 141], "shear_modulus_bounds_GPa": [55.6, 60.4], "universal_anisotropy_index": 0.52, "bulk_over_shear_modulus": 2.34, "young_moduli_along_x_y_z_GPa": [195, 195, 129], "linear_compressibilities_along_x_y_z_per_TPa": [1.64, 1.64, 4.39], "longitudinal_sound_speed_km_per_s": 6.91, "transverse_sound_speed_km_per_s": 3.61, "mean_sound_speed_km_per_s": 4.03, "debye_temperature_K": 570, "minimum_lattice_thermal_conductivity_W_per_m_K": 1.8}, "measured": ["The measured bulk modulus is 124 GPa (quoted by Chuliá-Jordán et al., The Journal of Physical Chemistry C, 2020).", "The measured hardness is 4.42 GPa, a mean Vickers hardness, by microindentation, on polished sections of the mineral (Young, thesis, 1961).", "Crystals usually soften as they warm, so a modulus that is measured at room temperature tends to lie below the true one at 0 K.", "A hardness depends on the load, and on the sample's defects and grain size.", "Measured: density 4.3 g/cm³ (smithsonite, single crystal, specific gravity).", "Measured: density 4.4 g/cm³ (hexagonal, 293 K)."], "structure": {"cell": {"a": 4.651, "c": 14.962}, "sites": [["Zn", "6b", 0, 0, 0], ["C", "6a", 0, 0, 0.25], ["O", "18e", 0.2763, 0, 0.25]], "relaxed_in": "r²SCAN", "starting_structure": "a measured one from the Crystallography Open Database"}, "ground_state": {"method": "r²SCAN", "program": "dft", "energy_above_hull_meV_per_atom": 0, "magnetic_order": "none"}, "run_times": {"this_property": ["r²SCAN relaxation in a fixed cell for the elastic constants, 4 runs (10 atoms, 200 k-points): from 7 s (5 steps) to 24 s (4 steps) on 16 vCPUs, summing to 54 s."]}}